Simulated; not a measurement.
{"formula": "MnSnF6", "space_group": "Fm-3m", "property": "Bader charges", "method": {"name": "r²SCAN+U (U = 1.7 eV on Mn), with Bader's analysis of the density", "program": "our DFT code", "known_error": "In our tests on over 100 crystals, our DFT code's and VASP's mean charges of an element differed by 0.01 e in the median, and by about 0.3 e at most, in perchlorates, where our DFT code's match a calculation with all the electrons."}, "notes": ["A Bader charge is not an oxidation state: in a salt it's usually smaller, and in an alloy it also counts how the atoms share the space.", "Our own script averages the atoms' charges, and gives any maximum of the density on a bond between two like atoms of a non-metal or metalloid to those atoms.", "The values leave out spin–orbit coupling.", "The remaining notes are on the crystal's structure and ground state.", "In our tests on five chlorides and bromides, the gap in r²SCAN with a U was up to 1.5 eV too narrow. We have tested no fluoride, whose gap may be several eV too narrow.", "r²SCAN+U can choose the wrong magnetic order, or give one to a crystal that really has none."], "caution": "The crystal's structure or ground state is in some doubt; see the notes after the results.", "values": {"mean_charges_e": {"Mn": 1.73, "Sn": 2.88, "F": -0.77}, "mean_basin_volumes_Å3": {"Mn": 9.9, "Sn": 9.3, "F": 16.6}}, "structure": {"cell": {"a": 8.143}, "sites": [["Mn", "4a", 0, 0, 0], ["Sn", "4b", 0.5, 0.5, 0.5], ["F", "24e", 0.258, 0, 0]], "relaxed_in": "r²SCAN+U (U = 1.7 eV on Mn)", "starting_structure": "a calculated one from the Alexandria database"}, "ground_state": {"method": "r²SCAN+U", "program": "our DFT code", "energy_above_hull_meV_per_atom": 11, "magnetic_order": "antiferromagnetic"}, "notes_on_the_results": {"notes": ["The basins leave out 12% of the cell, where the density is under 0.001 electrons per bohr³.", "The remaining notes are on the crystal's structure and ground state.", "The crystal lies 11 meV per atom above another structure of this formula, one from the Materials Project in space group R-3."]}, "run_times": {"this_property": ["Our DFT code, r²SCAN+U single point with Bader charges (16 atoms, 216 k-points, spin-polarised): 22 s on 16 vCPUs (AMD EPYC)."]}}